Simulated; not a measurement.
{"formula": "La6Rh2C", "space_group": "P2_1/c", "property": "plasma frequency and Fermi velocity", "method": {"name": "r²SCAN", "program": "The DFT code and BoltzTraP2 26.3.1", "known_error": "In our tests on 28 metals, its plasma frequencies missed the measured ones by 13% in the median and were mostly too high, most of all in the magnets Fe and FeSn, at 1.7 and 2.6 times the measured."}, "notes": ["BoltzTraP2 interpolated the bands from 2232 irreducible k-points. The sums over the Fermi surface are at 300 K, without spin–orbit coupling. The plasma frequency is Drude's, unscreened. All electrons are taken to have one mean free path λ, which isn't calculated. Correlations that make electrons heavier are left out."], "structure": {"cell": {"a": 6.894, "b": 7.321, "c": 12.198, "beta": 124.22}, "sites": [["La", "4e", 0.1195, 0.0631, 0.2396], ["La", "4e", 0.2333, 0.6882, 0.0637], ["La", "4e", 0.3789, 0.1677, 0.0632], ["Rh", "4e", 0.2945, 0.0975, 0.7534], ["C", "2a", 0, 0, 0]], "relaxed_in": "r²SCAN", "starting_structure": "a calculated one from the Alexandria database"}, "values": {"plasma_frequency_eV": 1.68, "rms_fermi_velocity_1e5_m_per_s": 1.68, "resistivity_times_mean_free_path_1e-16_ohm_m2": 31.4, "lowest_plasma_frequency_eV": 1.59, "highest_plasma_frequency_eV": 1.78, "resistivity_times_mean_free_path_along_best_axis_1e-16_ohm_m2": 28.9, "resistivity_times_mean_free_path_along_worst_axis_1e-16_ohm_m2": 33.8}, "ground_state": {"method": "r²SCAN", "program": "dft", "energy_above_hull_meV_per_atom": 39, "magnetic_order": "none"}, "notes_on_the_results": {"notes": ["The plasma frequency is 1.78 eV at 15° from [10−1], 1.66 along b and 1.59 at 21° from [101], with a root mean square of 1.68. On their own k-mesh, these sums have 1.09 states per eV and atom at the Fermi level.", "The resistivity times λ is 28.9 × 10⁻¹⁶ Ω m² at 15° from [10−1], 31.9 along b and 33.8 at 21° from [101], with a harmonic mean of 31.4."]}, "run_times": {"this_property": ["r²SCAN single point with band energies, 11 runs (18 atoms, 96 k-points): from 29 s (bands at 124 k-points) to 2.8 min (bands at 860 k-points) on 16 vCPUs, summing to 15 min.", "BoltzTraP2, band interpolation and Boltzmann transport, 5 runs (18 atoms, 12 bands): from 3 s (48 irreducible k-points) to 28 s (2,232 irreducible k-points) on 4 vCPUs (AMD EPYC), summing to 44 s.", "Together these used 3.9 vCPU-hours."]}}